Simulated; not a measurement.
{"formula": "V6Cr2Ga", "space_group": "C2/m", "property": "electric field gradients and quadrupole couplings", "method": {"name": "r²SCAN", "program": "dft", "known_error": "In our tests on 74 crystals, none a known magnet or with a U, 83 quadrupole couplings lay typically 10% from the measured ones, but small ones can be far off, and in four salts with nearly degenerate d orbitals Fe's Mössbauer splittings were mostly 1.6 to 3 times too large."}, "notes": ["The gradients are for atoms at rest. Vzz is the tensor's principal value of largest size. A coupling is the size of eQVzz/h, for the isotope's tabulated quadrupole moment Q (Stone, IAEA, INDC(NDS)-0833, 2021). A site's number counts its element's sites in the structure's order.", "The gradients are those of the magnetic state, whose order, uneven filling of the orbitals or slight distortion can give a site a gradient or an asymmetry that the structure's symmetry forbids. Where it makes a site's atoms differ, the largest is given. An NQR line leaves out the hyperfine field of that order, which would split it.", "The remaining notes are on the crystal's structure and ground state.", "r²SCAN puts the magnetic metals Cr, Fe and Co too low in energy beside many of their compounds, so one that has been made can seem unstable, most of all where that element is among its competing phases.", "r²SCAN can give a metal moments that are too large, or that the real one lacks, and can choose the wrong order."], "caution": "Some of these results are doubtful; see the notes after them.", "structure": {"cell": {"a": 12.258, "b": 4.199, "c": 4.996, "beta": 111.1}, "sites": [["V", "4i", 0.2255, 0, 0.106], ["V", "4i", 0.3361, 0, 0.6711], ["V", "4i", 0.4399, 0, 0.2329], ["Cr", "4i", 0.1142, 0, 0.5632], ["Ga", "2a", 0, 0, 0]], "relaxed_in": "r²SCAN", "starting_structure": "a calculated one from the Alexandria database"}, "values": {"sites": {"V1": {"Vzz_1e21_V_per_m2": 1.35, "asymmetry": 0.03, "isotope": "51V", "quadrupole_coupling_size_MHz": 1.7, "highest_NQR_line_MHz": 0.364}, "V2": {"Vzz_1e21_V_per_m2": -3.31, "asymmetry": 0.11, "isotope": "51V", "quadrupole_coupling_size_MHz": 4.16, "highest_NQR_line_MHz": 0.89}, "V3": {"Vzz_1e21_V_per_m2": -1.2, "asymmetry": 0.82, "isotope": "51V", "quadrupole_coupling_size_MHz": 1.5, "highest_NQR_line_MHz": 0.299}, "Cr": {"Vzz_1e21_V_per_m2": 3.29, "asymmetry": 0.86, "isotope": "53Cr", "quadrupole_coupling_size_MHz": 11.9, "highest_NQR_line_MHz": 6.65}, "Ga": {"Vzz_1e21_V_per_m2": 1.76, "asymmetry": 0.27, "Vzz_axis": "along c", "isotope": "69Ga", "quadrupole_coupling_size_MHz": 7.29, "highest_NQR_line_MHz": 3.69}}}, "ground_state": {"method": "r²SCAN", "program": "dft", "energy_above_hull_meV_per_atom": 96, "magnetic_order": "antiferromagnetic"}, "notes_on_the_results": {"notes": ["By Löwdin's projections, Ga's p orbital along the axis of Vzz holds 0.98 electrons, and the two across it 0.99 each on average. These counts move charge from anions to cations, so they compare only between sites with like neighbours, and to about 0.03 electron. In our tests an imbalance of under 0.2 electron followed the gradient poorly.", "At V1, V2, V3 and Cr, a coarser mesh of k-points may change the gradient by up to a quarter, or by 0.04 × 10²¹ V/m² where it is small.", "Where the asymmetry is near 1, Vzz's sign and axis say little."]}, "run_times": {"this_property": ["r²SCAN single point with electric field gradients, 2 runs (18 atoms, spin-polarised): 84 s (360 k-points) and 2.9 min (792 k-points) on 16 vCPUs (AMD EPYC).", "r²SCAN single point (18 atoms, 400 k-points, spin-polarised): 1.9 min on 16 vCPUs (AMD EPYC).", "Together these used 98 vCPU-minutes."]}}